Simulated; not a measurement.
{"formula": "Sr2HfS4", "space_group": "P2_1/m", "property": "spin–orbit splittings at the band edges", "method": {"name": "r²SCAN with spin–orbit coupling", "program": "dft", "known_error": "In our tests on 11 semiconductors with no atom heavier than tellurium, r²SCAN's split-off energies were typically 5% under the measured ones (in Carrier and Wei, arXiv:cond-mat/0403409), while its gaps are usually too narrow, and its spin splittings have had only one test against measurement (Sakano et al., arXiv:1205.3005)."}, "notes": ["The bands, and so the gap, were made self-consistent with spin–orbit coupling, with no atom moved.", "The crystal has an inversion, which with time reversal keeps every level twofold, so no band's spins are split.", "Coordinates of k are in the reciprocal axes of the conventional cell.", "The remaining notes are on the crystal's structure and ground state.", "The gap in r²SCAN+rVV10 is typically 20 to 30% too narrow, by our tests."], "caution": "The crystal's structure or ground state is in some doubt; see the notes after the results.", "structure": {"cell": {"a": 6.989, "b": 6.869, "c": 8.274, "beta": 108.07}, "sites": [["Sr", "2e", 0.2079, 0.25, 0.0518], ["Sr", "2e", 0.2556, 0.25, 0.5614], ["Hf", "2e", 0.7543, 0.25, 0.1937], ["S", "2e", 0.5559, 0.25, 0.3778], ["S", "2e", 0.5635, 0.25, 0.9038], ["S", "4f", 0.0064, 0.0065, 0.7436]], "relaxed_in": "r²SCAN+rVV10", "starting_structure": "a calculated one from the Alexandria database"}, "values": {"r²SCAN_gap_without_the_coupling_eV": 2.84, "r²SCAN_gap_with_the_coupling_eV": 2.84, "valence_top_at": "zone-boundary point k = (0.5, 0, 0)", "conduction_bottom_at": "zone-boundary point k = (0.5, 0, 0)", "valence_spin_splitting_meV": 0, "valence_spin_splitting_coefficient_α_eV_Å": 0, "conduction_spin_splitting_meV": 0, "conduction_spin_splitting_coefficient_α_eV_Å": 0}, "ground_state": {"method": "r²SCAN+rVV10", "program": "dft", "energy_above_hull_meV_per_atom": 142, "magnetic_order": "none"}, "notes_on_the_results": {"notes": ["Without the coupling, neither edge is a threefold level that lies clear of the other bands, so no split-off energy is given.", "The remaining notes are on the crystal's structure and ground state.", "Another structure of this formula, one from Alexandria in space group Pbam, lies 112 meV per atom below the crystal."]}, "run_times": {"this_property": ["r²SCAN single point, 2 runs (14 atoms): 12 s (24 k-points) and 25 s (96 k-points) on 4 vCPUs (AMD EPYC).", "r²SCAN single point with band energies (14 atoms, 24 k-points, bands at 86 k-points): 13 s on 16 vCPUs (AMD EPYC).", "r²SCAN single point with band energies, 2 runs (14 atoms, 24 k-points): 20 s (bands at 33 k-points) and 22 s (bands at 29 k-points) on 4 vCPUs (AMD EPYC).", "r²SCAN+SOC single point with band energies (14 atoms, 24 k-points, with a search for the band edges over many further k-points): 16 s on 16 vCPUs (AMD EPYC).", "Together these used 13 vCPU-minutes."]}}